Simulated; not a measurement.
{"formula": "YZrSb", "space_group": "I4/mmm", "property": "phonon-limited electrical resistivity", "method": {"name": "An attempt at harmonic phonons and their coupling to the electrons by linear response in r²SCAN, without spin–orbit coupling, and then at the Boltzmann equation, whose result our own script scales to the converged plasma energy", "program": "dft", "known_error": "In our tests it gave 0.35 to 1.6 times the measured resistivities of 37 compounds, and typically 0.85 times."}, "notes": ["Spin fluctuations are left out, and if they are strong here they would add to the resistivity.", "The second relaxation and the linear response have no dispersion forces.", "The remaining notes are on the crystal's structure and ground state.", "A real form can lie above another if it is made at high pressure or temperature. DFT can also misrank two forms, as r²SCAN puts rutile above anatase, and hcp Co above bcc."], "caution": "Some of these results are doubtful; see the notes after them.", "values": {"resistivity_300K_microohm_cm": null}, "structure": {"cell": {"a": 4.261, "c": 16.618}, "sites": [["Y", "4e", 0, 0, 0.177], ["Zr", "4c", 0, 0.5, 0], ["Sb", "4e", 0, 0, 0.3676]], "relaxed_in": "r²SCAN+rVV10", "starting_structure": "a calculated one from the Materials Project"}, "ground_state": {"method": "r²SCAN+rVV10", "program": "dft", "energy_above_hull_meV_per_atom": 14, "magnetic_order": "ferromagnetic", "kind_of_order_is_decided_in_this_method": false}, "notes_on_the_results": {"notes": ["No value is given. The ground state has moments, which a run in PBEsol didn't keep, and this calculation is of the crystal without them.", "The run's numbers follow all the same. They may be far off.", "The DFT code relaxed the crystal again in r²SCAN, where its volume is 1.0% larger. Linear response gave its harmonic phonons and their coupling to the electrons, on a mesh that stands for a supercell 17 Å wide. The electrons' smearing of 0.4 eV, with which the phonons were calculated, can hide a weak charge-density wave. For the sums over the Fermi surface, the phonons and their coupling were interpolated onto a much denser mesh.", "By the Boltzmann equation, phonons give a perfect crystal 60.1 μΩ cm at 300 K, as the inverse of its mean conductivity. It is 52.3 in the plane of a and b, and 85.8 along c.", "Carriers, in r²SCAN: a plasma energy of 3.24 eV, 1.02 states per eV per atom at the Fermi level, and a root mean square speed of 0.32 × 10⁶ m/s. The plasma energy is a root mean square over directions. It is 3.53 in the plane of a and b, and 2.56 along c. The density of states is averaged over much less than 0.1 eV, and a mean over that range differs from it.", "Scattering: λ = 0.52, and λ_tr = 0.54 with each collision counted by how much it turns the current. Half of λ_tr comes from phonons under 14.0 meV. The lifetime, by Drude's formula, is 7.75 fs.", "In μΩ cm, the resistivity is 1207 λ_tr over the square of the plasma energy in eV, times 0.97 for how fully 300 K excites the phonons, and times 1.00 for the rest: the current favours the states that scatter least, and the bands change within kT of the Fermi level. With only the temperature and the phonons' excitation changed, as in Ziman's formula, it rises by 0.353% per K at 300 K, and falls to 11 μΩ cm at 77 K, where that formula errs high. Half of the resistivity at 77 K comes from phonons under 12.1 meV.", "The mean free path, weighted by the current, is 3.31 nm. A square wire 8 nm wide along a, the best of three directions at right angles, would have 68.8 μΩ cm, if its walls scatter every electron diffusely. Wires in other directions may differ: in our two tests on cubic metals, they gave up to 7% more in NiAl, and about twice as much in ReO₃.", "By Drude's formula, the resistivity is scaled from the plasma energy on the Fermi surface's mesh to the converged one. The mean free path isn't scaled, and its change with the mesh isn't given. With an eighth of the points on the mesh for the Fermi surface, the resistivity comes out 5% lower, and changes by up to 5% along single directions, and the wire's differs by 8%. That is usually mostly the coarser mesh's own error, and no error bar. The density of states on the mesh for the Fermi surface is 4% below the converged one, so λ is probably about as much too low. The figure that is given for the states at the Fermi level is the converged one, and not the mesh's. There were 2 runs, in which the phonons' mesh, the k-points and the Fermi surface's mesh stood for supercells of the following widths. At 12, 37 and 99 Å, some phonons came out imaginary between the calculated wavevectors, and λ was 0.52. The run at 17, 33 and 100 Å gave this result. Since another run had very soft or imaginary phonons, the crystal may be nearly unstable, and the result is rougher than usual. The phonons were calculated directly at none of the wavevectors that would double the primitive cell, so an instability there could be missed.", "The remaining notes are on the crystal's structure and ground state.", "The crystal lies 14 meV per atom above another structure of this formula, one from OQMD in space group P4/nmm.", "The magnetic order is undecided, since the lowest states are too close to rank with confidence. DFT often gives a metal weak moments that the real one lacks, so this one's may not be real."]}, "run_times": {"this_property": ["r²SCAN single point, 2 runs (6 atoms): 6 s (64 k-points) and 10 s (576 k-points) on 4 vCPUs (AMD EPYC).", "r²SCAN relaxation (6 atoms, 243 k-points, 5 steps): 14 s on 4 vCPUs (AMD EPYC).", "r²SCAN DFPT electron–phonon coupling with its ground state, Boltzmann resistivity and Eliashberg equations (6 atoms, 243 k-points, 9-point q-mesh, 4,608-point fine k- and q-mesh): 37 min on 16 vCPUs (AMD EPYC).", "r²SCAN DFPT electron–phonon coupling with its ground state, Boltzmann resistivity and Eliashberg equations (6 atoms, 200 k-points, 25-point q-mesh, 5,400-point fine k- and q-mesh): 30 min on 60 vCPUs (AMD EPYC).", "Together these used 40 vCPU-hours."]}}